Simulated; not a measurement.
{"formula": "La2AgAl3", "space_group": "P6_3/mmc", "property": "relaxed structure and formation energy", "method": {"name": "r²SCAN", "program": "dft", "known_error": "On alloys and other crystals with few anions or none in our tests, it missed measured formation enthalpies by 0.05 eV per atom and volumes by 1.5% on average. Its competing phases and elements may have used one too. Put on one zero, their energies agreed within 0.13 meV per atom in nine of ten, but about one magnetic run in fifty ended in another state."}, "notes": ["A learned potential took the relaxation's first steps, and DFT finished it. No distortion of lower symmetry was looked for, except any that an order of spins or orbitals brings, so the crystal may be unstable against one.", "The hull is built from a list of measured and predicted phases of these elements, in the same method. Most of those were relaxed by a learned potential and then loosely by DFT, which in a few left the potential's cell as it was.", "In our tests the cohesive energies of 22 transition metals missed by 0.4 eV per atom on average, and a compound carries its elements' errors in proportion.", "The states at the Fermi level are averaged over about 0.1 eV.", "The formation energy is relative to double hcp La, fcc Ag and fcc Al."], "structure": {"cell": {"a": 5.849, "c": 9.058}, "sites": [["La", "4f", "1/3", "2/3", 0.0795], ["Ag", "2a", 0, 0, 0], ["Al", "6h", 0.8314, 0.6628, 0.25]], "relaxed_in": "r²SCAN", "before_relaxation": {"source": "a calculated one from the Alexandria database", "space_group": "P6_3/mmc", "cell": {"a": 5.852, "c": 9.101}, "sites": [["La", "4f", "1/3", "2/3", 0.0803], ["Ag", "2a", 0, 0, 0], ["Al", "6h", 0.8304, 0.6608, 0.25]]}}, "values": {"formation_energy_eV_per_atom": -0.479, "energy_above_hull_meV_per_atom": 11, "cohesive_energy_eV_per_atom": 4.06, "band_gap_eV": 0.0, "states_at_fermi_level_per_eV_per_atom": 0.52, "unenhanced_sommerfeld_coefficient_mJ_per_K2_per_mol_of_atoms": 1.23, "density_g_per_cm3": 5.78, "volume_Å3_per_atom": 22.36, "magnetic_order": "none", "dimensions_of_bonding": 3, "is_polar": false, "nearest_neighbours_Å": {"Ag–Al": 2.84, "La–La": 3.09}, "neighbours": {"La": "4 La (1 at 3.09 and 3 at 3.67 Å), 9 Al (6 at 3.31 and 3 at 3.42 Å) and 3 Ag at 3.45 Å", "Ag": "6 Al at 2.84 Å and 6 La at 3.45 Å [icosahedron]", "Al": "2 Ag at 2.84 Å, 4 Al (2 at 2.89 and 2 at 2.96 Å) and 6 La (4 at 3.31 and 2 at 3.42 Å) [icosahedron]"}, "lowest_mixture_of_other_formulas": [{"formula": "LaAl2", "space_group": "Fd-3m", "share_of_atoms": 0.5, "formation_energy_eV_per_atom": -0.541, "structure_is_from": "the Materials Project"}, {"formula": "LaAgAl", "space_group": "Imm2", "share_of_atoms": 0.5, "formation_energy_eV_per_atom": -0.439, "structure_is_by_analogy": true}], "energy_above_that_mixture_meV_per_atom": 11}, "notes_on_the_results": {"notes": ["Another structure of this formula, one built by analogy with a form of Sr₂AgAl₃, in space group Cm, lies 2 meV per atom above the crystal, which counts as a tie, and its volume is about 7% larger.", "The relaxed crystal is itself among the listed phases, one from Alexandria.", "No lower state came from starting with parallel or opposed spins."]}, "run_times": {"relaxation_and_ground_state": ["The learned potential PET-MAD, first guess at the structure, which DFT may not use (12 atoms): 10 s on 4 vCPUs (Intel Xeon).", "r²SCAN single point, 9 runs (12 atoms): from 10 s (144 k-points, light settings) to 33 s (486 k-points) on 4 vCPUs (AMD EPYC), summing to 3.0 min.", "r²SCAN single point, 2 runs (24 atoms, 72 k-points, spin-polarised, light settings): 19 to 20 s each on 16 vCPUs (AMD EPYC).", "r²SCAN relaxation (12 atoms, 196 k-points, 5 steps): 13 s on 16 vCPUs (AMD EPYC).", "r²SCAN single point with band energies (12 atoms, 245 k-points, bands at 100 k-points): 12 s on 16 vCPUs (AMD EPYC).", "Together these used 30 vCPU-minutes."]}}